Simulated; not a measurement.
{"material": "amorphous Y₅₄Hf₃₄Ti₁₂ oxide", "nominal_atomic_percent": {"Hf": 12.45, "O": 63.37, "Ti": 4.4, "Y": 19.78}, "how_its_cells_were_made": "The learned potential PET-MAD-S 1.6 cooled 6 melts of about 101 atoms (starting temperature 4300 to 4400 K) at 94 to 290 K/ps, with its pressure corrected to DFT's, to 45% of their starting temperature, and then to 300 K in a few ps. VASP, in r²SCAN+rVV10 without spin, then relaxed each glass's atoms and volume at 0 K. Springs kept the hot anions from pairing. So fast a quench leaves more disorder than a real glass has, and the composition may really crystallise or unmix.", "cells": 6, "density": {"method": "The volume that VASP's r²SCAN+rVV10 gave after the learned potential's quench.", "known_error": "It was 4% from the measured density (root mean square) in 45 oxide glasses and dense films.", "g_per_cm3": 6.53}, "thermal_conductivity": {"method": "Calculated by the harmonic theory of Allen and Feldman, in r²SCAN+rVV10 without spin, by our plane-wave PAW DFT code. That relaxed each cell's atoms again at its volume, to 0.003 eV/Å, and found its force constants by perturbation theory, at 500 eV and Γ. They were interpolated to 4×4×4 wavevectors, with the long-ranged forces of the Born charges. A mode's diffusivity sums its couplings to the others by the heat flux, and we gave that sum's delta function a Gaussian's standard deviation of 1 to 1.1 meV, which is four spacings of the lower half of the modes. The modes have Bose–Einstein statistics, and the structure is frozen at every temperature. Anharmonicity, the long free paths of sound waves, any electrons' heat and a film's interfaces are left out.", "known_error": "It usually reads low, and it failed its check on films. For about 55 bulk oxide glasses at room temperature, it gave a median 0.8 of the measured value, and 0.65 to 1.1 for eight in ten. About a quarter of those were measured as diffusivities, which we multiplied by our own heat capacities. For 19 oxide and nitride films the median was 0.8 too, but that range was 0.5 to 1.6, and it predicted the changes between one laboratory's films no better than assuming none. In–Zn and In–Ga–Zn oxides read 0.45 to 0.75, and no oxide of Hf or Zr could be checked. Other temperatures are nearly unchecked, and the cold values can be much lower still, as Si₃N₄'s was at 100 K.", "numerical_tests": "In tests on three to fourteen oxide cells each, other k-points, a higher cutoff or HSE06 moved the value at 300 K by under 2%. Twice the atoms moved Al₂O₃'s by 2%, and SiO₂'s by −1 ± 8%. VASP's force constants, with our own sum, agreed within 3% in two cells.", "cautions": ["Some of these results are doubtful; see the notes after them."], "at_300_k_w_per_m_k": 0.866, "its_standard_error_over_the_cells": 0.02, "by_cell_at_300_k_w_per_m_k": {"1": 0.865, "2": 0.876, "3": 0.86, "4": 0.829, "5": 0.825, "6": 0.939}, "thermal_diffusivity_at_300_k_mm2_per_s": 0.355, "by_temperature_w_per_m_k": {"100 K": 0.437, "150 K": 0.604, "200 K": 0.724, "250 K": 0.808, "300 K": 0.866, "400 K": 0.936, "500 K": 0.975, "600 K": 0.998}, "notes_on_the_results": {"cautions": ["In cells 2 and 6, some interpolated modes away from Γ are imaginary, and are left out."]}}, "minimum_thermal_conductivity": {"method": "Cahill and Pohl's formula, for comparison, with the speeds of sound from Voigt's averages of VASP's r²SCAN+rVV10 elastic constants. For those a learned potential proposed how the ions follow a strain.", "known_error": "For about 75 oxides and nitrides, the value at 300 K was a median 1.0 times the measured one, and 0.7 to 1.6 for eight in ten. Such cells' Young's moduli average about a fifth under the measured ones, so the speeds are probably a tenth low.", "longitudinal_and_transverse_speeds_km_per_s": [5.29, 2.72], "at_300_k_w_per_m_k": 0.95, "at_high_temperature_w_per_m_k": 1.1}, "thermodynamics": {"method": "Our harmonic sums over the same r²SCAN+rVV10 modes of our DFT code, at constant volume.", "known_error": "They weren't checked against measurements. They leave out anharmonicity, expansion, the glass transition and the configurational entropy.", "heat_capacity_j_per_g_k": {"100 K": 0.156, "150 K": 0.237, "200 K": 0.298, "250 K": 0.342, "300 K": 0.373, "400 K": 0.412, "500 K": 0.434, "600 K": 0.447}, "vibrational_entropy_at_300_k_j_per_k_and_mole_of_atoms": 20.6, "zero_point_energy_mev_per_atom": 64.1}, "vibrations": {"method": "Our sums over the same harmonic r²SCAN+rVV10 modes and Allen–Feldman diffusivities of our DFT code, with the cells pooled. A participation ratio is 1 where all atoms share a mode's energy equally.", "known_error": "They weren't checked against measurements. In four cells of various glasses, VASP's wavenumbers agreed within about 5 cm⁻¹ (root mean square). So small a cell describes the lowest band poorly, and overstates a localised mode's participation ratio.", "columns": ["per cent of the modes", "their mean diffusivity in mm²/s", "per cent of the conductivity at 300 K", "their mean participation ratio at Γ", "per cent of the infrared intensity at Γ, by the Born charges of every cell"], "by_wavenumber_per_cm": {"0 to 50": [1.5, 1.033, 5.5, 0.17, 0.1], "50 to 100": [7.3, 0.527, 13.8, 0.24, 1.0], "100 to 150": [10.3, 0.424, 15.4, 0.28, 2.2], "150 to 200": [9.5, 0.398, 13.0, 0.34, 4.1], "200 to 250": [9.1, 0.328, 9.8, 0.39, 7.5], "250 to 300": [8.4, 0.282, 7.4, 0.4, 12.7], "300 to 350": [8.2, 0.285, 6.9, 0.37, 16.5], "350 to 400": [7.9, 0.296, 6.5, 0.36, 15.4], "400 to 450": [7.6, 0.296, 5.8, 0.35, 11.5], "450 to 500": [7.3, 0.278, 4.9, 0.32, 8.0], "500 to 550": [6.1, 0.283, 3.8, 0.29, 6.2], "550 to 600": [4.8, 0.287, 2.8, 0.29, 5.0], "600 to 650": [3.7, 0.286, 1.9, 0.24, 3.5], "650 to 700": [2.8, 0.277, 1.3, 0.23, 2.2], "700 to 750": [2.8, 0.208, 0.8, 0.18, 2.2], "750 to 800": [1.8, 0.146, 0.3, 0.1, 1.4], "800 to 850": [0.8, 0.038, 0.0, 0.05, 0.5]}}, "dielectric_response": {"method": "Perturbation theory in r²SCAN+rVV10 by our DFT code, on a shifted 2×2×2 mesh, with the ions' part from the harmonic modes at Γ. One soft mode can dominate that part in a cell, so these are medians over every cell.", "known_error": "These weren't themselves checked against measurements. In 356 oxide cells both constants were a median 2% above those of a method in VASP, whose static constant erred by about 25% against measured oxides. That one was 1.6 to 1.8 times too high for five of nine films with much La or Zr, and only 0.4 to 0.6 of the four highest measured constants, those of Nb₂O₅, SrTa₂O₆, LaLuO₃ and a bismuth borate.", "electronic_dielectric_constant": 4.21, "static_dielectric_constant": 20.5, "mean_born_charges_e": {"Hf": 4.86, "O": -2.48, "Ti": 4.57, "Y": 3.84}}, "notes_on_the_results": {"remarks": ["2 of the 6 melts showed Bragg peaks at first, and ended amorphous only when cooled again, faster."]}, "run_times": ["r²SCAN+rVV10 relaxation, perturbation theory with a field and Allen–Feldman sums in our DFT code, 6 runs (101 atoms): 622 to 1,003 s each on 16 vCPUs (AMD EPYC)."]}